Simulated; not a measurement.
{"formula": "Mg2Cd3Se5", "space_group": "I-4m2", "property": "large polarons", "method": {"name": "r²SCAN+rVV10, by Fröhlich's model and Feynman's solution of it, from the band masses, the Born charges and the vibrations at Γ, with the response to a field in r²SCAN", "program": "dft", "known_error": "In our tests on six simple semiconductors and halides, the electrons' coupling lay within 20% of the value that follows from measurements in five (listed by Devreese, arXiv:cond-mat/0004497) and was half of it in CuCl (whose measured phonon we took from memory), and holes, edges of d or f bands and compounds of Pb, Bi or Po weren't tested."}, "notes": ["Spin–orbit coupling is left out. Where an edge is made of the levels of Se, other than s levels, it can change that carrier's mass severalfold, and the other values change with the mass.", "Masses are in electron masses, at the polar phonons' energy from each band edge, and α is the Fröhlich coupling. The model leaves out short-range forces, which can trap a carrier whatever its α.", "The remaining notes are on the crystal's structure and ground state.", "The gap in r²SCAN+rVV10 is typically 20 to 30% too narrow, by our tests."], "structure": {"cell": {"a": 4.27, "c": 30.065}, "sites": [["Mg", "4e", 0, 0, 0.4008], ["Cd", "2a", 0, 0, 0], ["Cd", "4e", 0, 0, 0.1984], ["Se", "2c", 0, 0.5, 0.25], ["Se", "4f", 0, 0.5, 0.0519], ["Se", "4f", 0, 0.5, 0.6466]], "relaxed_in": "r²SCAN+rVV10", "starting_structure": "a calculated one, made by putting other elements into a structure from the Materials Project or the Crystallography Open Database and relaxing it with the learned potential PET-OMat"}, "values": {"electron_frohlich_coupling": 0.56, "electron_polaron_binding_meV": 16, "electron_polaron_mass_m_e": 0.17, "hole_frohlich_coupling": 1.27, "hole_polaron_binding_meV": 37, "hole_polaron_mass_m_e": 1.1, "mean_longitudinal_polar_phonon_meV": 29}, "ground_state": {"method": "r²SCAN+rVV10", "program": "dft", "energy_above_hull_meV_per_atom": 12, "magnetic_order": "none"}, "notes_on_the_results": {"notes": ["ε∞ is 5.41 and ε₀ is 8.34, and 1/ε∞ − 1/ε₀, as a mean over directions, is 0.0647. The longitudinal polar modes that screen most lie between 24 and 39 meV.", "Electrons, at Γ: the conductivity mass is 0.16, and α uses ⟨√m⟩² = 0.15. Summed over the polar modes, α is 0.56, and with a mean phonon of 29 meV the length √(ħ/2mω) is 29.2 Å. The polaron is bound by 16.4 meV, and its mass is 0.17.", "Holes, at Γ: the conductivity mass is 0.81, and α uses ⟨√m⟩² = 0.79, over 2 bands. Summed over the polar modes, α is 1.27, and with a mean phonon of 29 meV the length √(ħ/2mω) is 12.9 Å. The polaron is bound by 37.5 meV, and its mass is 1.1. With the band's anisotropy, the coupling adds to the polaron's mass, to first order, as α = 1.44 would in a round band. By direction and band, the masses run from about 0.15 to 4.3 or more, so one mass stands for them only roughly. The band is no ellipsoid, and by a rough estimate its warping could change the polaron's mass by a tenth to a fifth.", "Each band within 0.12 eV of an edge is calculated out to 0.4 Å⁻¹ from it, and interpolated smoothly between the calculated directions. The conductivity mass is from the carriers' mean squared speed in those bands, by Boltzmann's weights. Their kT is set to two fifths of the phonons' energy, so that a parabolic band's current would be carried at that energy.", "For the coupling and the range of masses, a band is taken as a parabola in each direction, which understates α and the polaron's mass where it flattens further out. Where it doesn't reach the phonons' energy, the parabola is fitted where it comes nearest to that, and is rough. In the coupling, a split-off band counts by its Boltzmann factor at 300 K, or is left out if it's over 0.04 eV away and flat in some direction. A polaron's mass is the conductivity mass times the factor that Feynman's whole solution gives for the ellipsoid that best fits its band."]}, "run_times": {"this_property": ["r²SCAN+rVV10 finite-difference Γ-point phonons with their ground state (10 atoms, 81 k-points): 5.5 min on 16 vCPUs (AMD EPYC).", "r²SCAN DFPT permittivity and Born charges with their ground state (10 atoms, 81 k-points, 400-point k-mesh for the field's response in a reduced basis): 5.5 min on 16 vCPUs (Intel Xeon).", "r²SCAN+rVV10 single point with band energies (10 atoms, 49 k-points, bands at 49 k-points): 23 s on 4 vCPUs (AMD EPYC).", "Together these used 2.9 vCPU-hours."]}}